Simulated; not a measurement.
{"formula": "Ra2ScUO6", "space_group": "Fm-3m", "property": "electric field gradients and quadrupole couplings", "method": {"name": "r²SCAN+U (U = 1 eV on uranium)", "program": "dft", "known_error": "In our tests on 74 crystals, none a known magnet or with a U, 83 quadrupole couplings lay typically 10% from the measured ones, but small ones can be far off, and in four salts with nearly degenerate d orbitals Fe's Mössbauer splittings were mostly 1.6 to 3 times too large."}, "notes": ["The gradients are for atoms at rest. Vzz is the tensor's principal value of largest size. A coupling is the size of eQVzz/h, for the isotope's tabulated quadrupole moment Q (Stone, IAEA, INDC(NDS)-0833, 2021).", "Spin–orbit coupling is left out, which can move the gradients at and beside U. In our tests it moved some heavy elements' by next to nothing, and Bi's in Bi₂Se₃ by over half.", "The gradients are those of the magnetic state, whose order, uneven filling of the orbitals or slight distortion can give a site a gradient or an asymmetry that the structure's symmetry forbids. Where it makes a site's atoms differ, the largest is given. An NQR line leaves out the hyperfine field of that order, which would split it.", "The remaining notes are on the crystal's structure and ground state.", "Nearly all the compounds of Ra from which the hull is built are copies of like elements' compounds, so a missing competing phase is likelier than usual.", "The ground state's moments on uranium are the spins alone, without the orbital moments that spin–orbit coupling brings. The real moments on uranium, and their order, may be quite different, or they may vanish.", "In our tests on UO₂, CeO₂ and CeF₃, the gap in r²SCAN+U was about 1 to 3 eV too narrow (against the measured gaps in Chen and Kaltsoyannis, J. Phys. Chem. C 126, 11426, 2022; Lukens et al., Chemical Science, 2023; and Itoh et al., Journal of Luminescence, 2009).", "With spin–orbit coupling a gap in r²SCAN+U is usually too narrow, so it needn't be nearer the real one than the gap without.", "r²SCAN+U can choose the wrong magnetic order, or give one to a crystal that really has none."], "caution": "The crystal's structure or ground state is in some doubt; see the notes after the results.", "structure": {"cell": {"a": 8.596}, "sites": [["Ra", "8c", 0.25, 0.25, 0.25], ["Sc", "4a", 0, 0, 0], ["U", "4b", 0.5, 0.5, 0.5], ["O", "24e", 0.2485, 0, 0]], "relaxed_in": "r²SCAN+U (U = 1 eV on uranium)", "starting_structure": "a guess, made by putting other elements into another crystal's structure, with its cell estimated from like compounds, by learned potentials and a fit to DFT's volumes"}, "values": {"sites": {"Ra": {"Vzz_1e21_V_per_m2": 0.0}, "Sc": {"Vzz_1e21_V_per_m2": 0.0}, "U": {"Vzz_1e21_V_per_m2": 0.0}, "O": {"Vzz_1e21_V_per_m2": 0.035, "asymmetry": 0.0, "Vzz_axis": "along ⟨100⟩ (along its bonds to Sc and U)", "isotope": "17O", "quadrupole_coupling_size_MHz": 0.021, "highest_NQR_line_MHz": 0.006}}}, "ground_state": {"method": "r²SCAN+U", "program": "dft", "energy_above_hull_meV_per_atom": 0, "magnetic_order": "antiferromagnetic", "kind_of_order_is_decided_in_this_method": false}, "notes_on_the_results": {"notes": ["Among the atoms of O, Vzz lies along 3 different directions.", "By Löwdin's projections, O's p orbital along the axis of Vzz holds 1.60 electrons, and the two across it 1.65 each on average. These counts move charge from anions to cations, so they compare only between sites with like neighbours, and to about 0.03 electron. In our tests an imbalance of under 0.2 electron followed the gradient poorly.", "The remaining notes are on the crystal's structure and ground state.", "The magnetic order is undecided, since the lowest states are too close to rank with confidence.", "The gap depends on the order: in r²SCAN+U and on the same k-points, another state, with a net moment of 1.0 μB per formula unit, has a gap that is 0.06 eV narrower.", "The electrons with a U may settle in several states, and this is the lowest that a search found in this cell."]}, "run_times": {"this_property": ["r²SCAN+U single point with electric field gradients (20 atoms, 108 k-points, spin-polarised): 18 s on 16 vCPUs (Intel Xeon).", "r²SCAN+U single point (20 atoms, 108 k-points, spin-polarised): 21 s on 16 vCPUs (Intel Xeon).", "Together these used 10 vCPU-minutes."]}}